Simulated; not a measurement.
{"title": "Y dissolved in NbAl₃", "series": ["Guests in NbAl₃, on the Al site", "Guests in NbAl₃, on the Nb site", "Y in intermetallic compounds, on a host atom's site"], "method": "Plane-wave PAW DFT in our DFT code, in a neutral periodic cell of the ideal crystal, of fixed size, at 0 K, with no zero-point energy or spin–orbit coupling. The learned potential PET-OMat-S 1.0 proposed starting structures, and gives none of the values. r²SCAN relaxed them with quicker settings: a 2×2×2 k-mesh, a smearing of 0.2 eV, coarser grids, larger cores for a host's late metals, and plane waves that fade out around 390 eV. r²SCAN's energies are single points at those structures, on a 6×6×5 mesh (interpolated from a coarser one) with that cutoff at 390 eV and a search for lower electronic and magnetic states, and are extrapolated from a smearing of 0.1 eV to none. PBEsol, RPBE and optB86b-vdW gave single points on the coarse mesh, with spin only where r²SCAN has moments and with those structures stretched to each one's own lattice, and take r²SCAN's correction for the mesh.", "definitions": "A solution energy is that of putting one guest atom in the crystal, and is positive where that costs energy. The guest comes from hexagonal close-packed Y. A removed host atom goes to a reservoir at either of two limits. Each is where the host meets that pure element (body-centred cubic Nb; face-centred cubic Al) or, if that comes first, where the other element's vacancies cost nothing. Each method has its own limits, which are named as in r²SCAN. These are outer bounds, which ignore antisites, the host's other compounds and any that the guest would form. A relaxation volume is by how much the defect would swell the crystal at a fixed shape (which the bulk modulus also assumes), from the cell's pressure. The strain energy is roughly what that swelling would take off the solution energy, and hasn't been taken off. A route's highest saddle includes the making of any vacancy, and so is its activation energy in equilibrium, along its easiest direction. Routes and sites that aren't listed aren't compared, and may be lower.", "known_errors": "These solution energies haven't been checked against measurements. In compounds, activation energies were on average 51% off the measured ones, and 9 of 10 were too high. That misses our mark for the values. In tests, a final mesh 1.6 times as dense moved 9 solution energies by 0.03 eV on average (0.9% of their size, and 0.06 eV at most). Cells of twice the size moved 15 solution energies by 0.05 eV on average (1.4% of their size, and 0.19 eV at most). VASP in our DFT code's place moved 9 solution energies by 0.01 eV on average (0.3% of their size, and 0.03 eV at most).", "host": {"name": "NbAl₃", "structure": "TiAl₃ type", "space_group": "I4/mmm (139)", "r²SCAN lattice constants, Å": [3.835, 3.835, 8.579], "r²SCAN bulk modulus, GPa": 136, "supercell": "108 sites, at least 11.5 Å from their images", "formation energy, eV per atom": {"r²SCAN": -0.48, "PBEsol": -0.42, "RPBE": -0.42, "optB86b-vdW": -0.42}, "r²SCAN mean Bader charges, e": {"Nb": -0.58, "Al": 0.19}, "r²SCAN chemical potentials, in eV from the pure elements'": {"Nb-rich": {"Nb": 0.0, "Al": -0.64}, "Al-rich": {"Nb": -1.93, "Al": 0.0}}}, "sites": {"on the Nb site": {"solution energy, eV": {"against pure Nb": {"r²SCAN": 1.54, "PBEsol": 1.12, "RPBE": 1.23, "optB86b-vdW": 1.08}, "Nb-rich": {"r²SCAN": 1.54, "PBEsol": 1.12, "RPBE": 1.23, "optB86b-vdW": 1.08}, "Al-rich": {"r²SCAN": -0.38, "PBEsol": -0.58, "RPBE": -0.45, "optB86b-vdW": -0.6}}, "agreement": "r²SCAN, PBEsol, RPBE and optB86b-vdW put its value against pure Nb from 1.08 to 1.54 eV, a spread of 30% of r²SCAN's value.", "in r²SCAN": {"guest's nearest atoms' distances, Å": {"Al": [2.78, 2.78, 2.78, 2.78, 2.93, 2.93, 2.93, 2.93, 2.93, 2.93, 2.93, 2.93]}, "guest's Bader charge, e": 1.02, "guest's Bader volume, Å³": 14.9, "guest's moment, μB": 0.0, "relaxation volume, Å³": 13.4, "those distances in the perfect crystal, Å": {"Al": [2.71, 2.71, 2.71, 2.71, 2.88, 2.88, 2.88, 2.88, 2.88, 2.88, 2.88, 2.88]}, "guest's distance from the site, Å": 0.0, "largest move of a host atom, Å": 0.07, "strain energy of the fixed cell, eV": 0.04, "atoms around the guest (x y z from it, Å)": "Al -1.97 -1.97 0.00; Al 1.97 1.97 0.00; Al 1.97 -1.97 0.00; Al -1.97 1.97 0.00; Al 0.00 -1.96 2.18; Al 0.00 -1.96 -2.18; Al -1.96 0.00 2.18; Al 1.96 0.00 2.18; Al -1.96 0.00 -2.18; Al 0.00 1.96 2.18; Al 0.00 1.96 -2.18; Al 1.96 0.00 -2.18"}}, "on the Al site": {"solution energy, eV": {"against pure Al": {"r²SCAN": 1.92, "PBEsol": 1.66, "RPBE": 1.73, "optB86b-vdW": 1.6}, "Nb-rich": {"r²SCAN": 1.28, "PBEsol": 1.09, "RPBE": 1.17, "optB86b-vdW": 1.04}, "Al-rich": {"r²SCAN": 1.92, "PBEsol": 1.66, "RPBE": 1.73, "optB86b-vdW": 1.6}}, "agreement": "r²SCAN, PBEsol, RPBE and optB86b-vdW put its value against pure Al from 1.60 to 1.92 eV, a spread of 17% of r²SCAN's value.", "in r²SCAN": {"guest's nearest atoms' distances, Å": {"Nb": [2.86, 2.86, 2.86, 2.86], "Al": [2.94, 2.94, 2.94, 2.94, 2.94, 2.94, 2.94, 2.94]}, "guest's Bader charge, e": 1.17, "guest's Bader volume, Å³": 14.3, "guest's moment, μB": 0.0, "relaxation volume, Å³": 15.1, "those distances in the perfect crystal, Å": {"Nb": [2.71, 2.71, 2.71, 2.71], "Al": [2.88, 2.88, 2.88, 2.88, 2.88, 2.88, 2.88, 2.88]}, "guest's distance from the site, Å": 0.0, "largest move of a host atom, Å": 0.15, "strain energy of the fixed cell, eV": 0.06, "atoms around the guest (x y z from it, Å)": "Nb 2.02 -2.02 0.00; Nb -2.02 -2.02 0.00; Nb -2.02 2.02 0.00; Nb 2.02 2.02 0.00; Al 0.00 -1.98 -2.17; Al -1.99 0.00 -2.17; Al 1.99 0.00 -2.17; Al 0.00 1.99 -2.17; Al 1.99 0.00 2.17; Al 0.00 -1.98 2.17; Al 0.00 1.99 2.17; Al -1.98 0.00 2.17", "each Wyckoff site's energy over the lowest, with the quicker settings, eV": [["2b", 0.0], ["4d", 0.94]]}}}, "compared": {"Nb-rich": {"lowest of these sites": {"r²SCAN": "Al site", "PBEsol": "Al site", "RPBE": "Al site", "optB86b-vdW": "Al site"}, "each route's highest saddle over the guest on its lowest site, eV": {"by Al vacancies": {"r²SCAN": 3.27, "PBEsol": 3.1, "RPBE": 2.79, "optB86b-vdW": 2.92}}}, "Al-rich": {"lowest of these sites": {"r²SCAN": "Nb site", "PBEsol": "Nb site", "RPBE": "Nb site", "optB86b-vdW": "Nb site"}, "each route's highest saddle over the guest on its lowest site, eV": {"by Al vacancies": {"r²SCAN": 6.21, "PBEsol": 5.9, "RPBE": 5.53, "optB86b-vdW": 5.68}}}}, "run_times": ["r²SCAN relaxation of the perfect supercell, in our DFT code (108 atoms): 38 s on 16 vCPUs (AMD EPYC).", "r²SCAN single points at the full cutoff, on the fine mesh with a search for lower electronic states, and on the coarse mesh, in our DFT code, 3 runs (108 atoms): 27 to 37 s each on one H100.", "single points in PBEsol, RPBE, optB86b-vdW, in our DFT code, 3 runs (108 atoms): 9 to 17 s each on one H100.", "relaxations of a reference crystal or molecule in each functional, in our DFT code, 8 runs (1 to 4 atoms): 5 to 50 s each on 8 vCPUs (AMD EPYC, Intel Xeon).", "a search for single sites' forms with the learned potential PET-OMat-S 1.0, which only proposes structures, 2 runs (108 atoms): 32 to 53 s each on 4 vCPUs (Intel Xeon).", "r²SCAN relaxations of one site, in our DFT code, 2 runs (108 atoms): 47 to 83 s each on 8 vCPUs (AMD EPYC 9755)."]}